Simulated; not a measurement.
{"formula": "AgScW2O8", "space_group": "P1", "property": "refractive index and optical absorption", "method": {"name": "r²SCAN by independent particles, moved to HSE06's gap, without excitons, local fields, phonons or spin–orbit coupling", "program": "dft", "known_error": "In our tests on 54 crystals with direct gaps over 1.2 eV, it missed the refractive index measured below the gap by 3% on average, while Abbe numbers were about a quarter too high, and absorption near the edge was often only half the measured."}, "notes": ["If p, d or f levels of W form a band edge, spin–orbit coupling mixes them, which can brighten a weak or forbidden transition, though not one that parity forbids, and can shrink the spread between polarisations.", "The onsets share the error of HSE06's gap. In our tests on 25 oxides of early transition metals to which it gave 2 to 4 eV, HSE06 missed the measured gap, mostly an edge of absorption, by 0.4 eV on average, and was usually too wide.", "Coordinates of k are in the reciprocal axes of the conventional cell.", "The remaining notes are on the crystal's structure and ground state.", "r²SCAN puts Cu's and Ag's filled d levels too high, so such a compound's gap is typically 0.8 to 1.5 eV too narrow, and can close."], "caution": "Some of these results are doubtful; see the notes after them.", "structure": {"cell": {"a": 4.974, "b": 6.097, "c": 6.196, "alpha": 117.65, "beta": 110.13, "gamma": 90.78}, "sites": [["Ag", "1a", 0, 0, 0], ["Sc", "1a", 0.3956, 0.4516, 0.941], ["W", "1a", 0.2137, 0.7406, 0.4621], ["W", "1a", 0.7061, 0.3804, 0.4571], ["O", "1a", 0.1181, 0.5449, 0.6514], ["O", "1a", 0.1914, 0.0538, 0.6777], ["O", "1a", 0.2454, 0.7603, 0.1914], ["O", "1a", 0.3244, 0.364, 0.2211], ["O", "1a", 0.5919, 0.7532, 0.6493], ["O", "1a", 0.6489, 0.3559, 0.7162], ["O", "1a", 0.7247, 0.0742, 0.2506], ["O", "1a", 0.8055, 0.5533, 0.2579]], "relaxed_in": "r²SCAN", "starting_structure": "a calculated one from the Alexandria database"}, "values": {"refractive_index_at_long_wavelengths": 2.18, "electronic_permittivity": 4.76, "refractive_index_at_589_nm": 2.26, "refractive_index_at_589_nm_by_polarisation": {"at 17° from b": 2.15, "at 18° from a": 2.26, "nearly perpendicular to the ab plane": 2.36}, "birefringence_at_long_wavelengths": 0.188, "birefringence_at_589_nm": 0.217, "abbe_number": 21, "onset_of_direct_absorption_at_1_per_μm_eV": 3.62, "onset_above_band_gap_eV": 0.23, "onset_of_direct_absorption_at_10_per_μm_eV": 4.08, "direct_absorption_at_589_nm_per_μm": 0, "efficiency_of_an_ideal_solar_cell_0.5_μm_thick_by_direct_absorption_percent": 0.7}, "ground_state": {"method": "r²SCAN", "program": "dft", "energy_above_hull_meV_per_atom": 50, "magnetic_order": "none"}, "notes_on_the_results": {"notes": ["Every transition is moved up by 1.13 eV, which makes the least direct gap 3.61 eV, as in HSE06. The band gap in HSE06 is 3.39 eV, and without phonons nothing is absorbed between the two.", "The transition across r²SCAN's least direct gap, at a point near k = (0.25, 0.25, −0.04), is weak: its Kane energy 2|p|²/m is 0.10 eV, as a mean over polarisations. No transition at that point up to 3.0 eV higher has a mean Kane energy of 1 eV.", "Some polarisation reaches 1 per μm at 3.61 eV, and at 3.70 eV all of them do, a spread of 0.08 eV. The first polarisation lies at 26° from c and the last at 45° from a, 81° apart.", "Up to 11 eV, the mean ε₂, smoothed by 0.1 eV, has peaks of 3.3 at 5.0 eV, 6.4 at 6.8 eV and 4.6 at 10.1 eV.", "Spin–orbit coupling, which is left out, narrows the least direct gap by 0.10 eV, and may move the onsets by as much.", "The remaining notes are on the crystal's structure and ground state.", "The crystal lies 50 meV per atom above another structure of this formula, one built by analogy with a form of LiScW₂O₈, in space group C2/c."]}, "run_times": {"this_property": ["HSE06 single point with band energies (12 atoms, 64 k-points, bands at 1 k-point): 17 s on 16 vCPUs (AMD EPYC).", "r²SCAN single point with independent-particle optics (12 atoms, 120 k-points, 60-point k-mesh for the optics, 103 bands, k·p interpolation between the k-points): 67 s on 4 vCPUs (AMD EPYC).", "r²SCAN single point with independent-particle optics (12 atoms, 120 k-points, 1 k-point for the optics, 33 empty bands): 45 s on 4 vCPUs (AMD EPYC).", "Together these used 12 vCPU-minutes."]}}